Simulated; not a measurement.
{"formula": "ScZrTi2P2", "space_group": "I4mm", "property": "magnetic moments under pressure", "method": {"name": "r²SCAN, from cells of slightly less and more volume with the shape and atoms relaxed, at 0 K", "program": "dft", "known_error": "In our tests of r²SCAN on three strongly magnetic metals, the net moment's fall with pressure was within 12% of the measured one in two of them, but three times too small in YFe₂, and in 29 crystals whose d ln m/d ln V was 1 or more, another meta-GGA found no magnetic order in half, and typically differed by a factor of two in the rest."}, "caution": "The crystal's structure or ground state is in some doubt; see the notes after the results.", "values": {"log_moment_slope_with_log_volume": 2.94, "hydrostatic_bulk_modulus_GPa": 139}, "structure": {"cell": {"a": 3.711, "c": 14.422}, "sites": [["Sc", "2a", 0, 0, 0], ["Zr", "2a", 0, 0, 0.3577], ["Ti", "4b", 0, 0.5, 0.1794], ["P", "2a", 0, 0, 0.5496], ["P", "2a", 0, 0, 0.8089]], "relaxed_in": "r²SCAN", "starting_structure": "a calculated one from the Open Quantum Materials Database"}, "ground_state": {"method": "r²SCAN", "program": "dft", "energy_above_hull_meV_per_atom": 8, "magnetic_order": "antiferromagnetic", "kind_of_order_is_decided_in_this_method": false}, "notes_on_the_results": {"notes": ["With 2% less and more volume (steps of 0.02 in ln V), and the shape and atoms relaxed, in the same magnetic order, the pressure changes by +2.88 and −2.66 GPa, which is a bulk modulus of 139 GPa. Each 1% of volume changes a by 0.35% and c by 0.30%.", "The integral of the spin density's size, which is 0.18 μB per atom, changes by −6.22% when squeezed and by +5.54% when stretched, so d ln m/d ln V is 2.94.", "The remaining notes are on the crystal's structure and ground state.", "The magnetic order is undecided, since the lowest states are too close to rank with confidence. Only some starts reach its moments, and DFT often gives such a metal moments that the real one lacks, so this one's may not be real.", "In its magnetic order, a distortion shifts atoms by up to 0.01 Å, which is averaged out in the structure that is given."]}, "run_times": {"this_property": ["r²SCAN relaxation in a fixed cell, 7 runs (12 atoms, 525 k-points, spin-polarised): from 85 s (3 steps) to 2.2 min (4 steps) on 16 vCPUs (AMD EPYC), summing to 12 min."]}}